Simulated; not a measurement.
{"formula": "Sc2IrIn8", "space_group": "P4/mmm", "property": "electric field gradients and quadrupole couplings", "method": {"name": "r²SCAN", "program": "dft", "known_error": "These runs use's own PAW data, which differ from the ground state's."}, "notes": ["The gradients are for atoms at rest. Vzz is the tensor's principal value of largest size. A coupling is the size of eQVzz/h, for the isotope's tabulated quadrupole moment Q (Stone, IAEA, INDC(NDS)-0833, 2021). A site's number counts its element's sites in the structure's order.", "Spin–orbit coupling is left out, which can move the gradients at and beside Ir and In. In our tests it moved some heavy elements' by next to nothing, and Bi's in Bi₂Se₃ by over half."], "caution": "Some of these results are doubtful; see the notes after them.", "values": {"sites": {"Sc": {"Vzz_1e21_V_per_m2": null}, "Ir": {"Vzz_1e21_V_per_m2": 5.65, "asymmetry": 0.0, "Vzz_axis": "along c", "isotope": "191Ir", "quadrupole_coupling_size_MHz": 112, "highest_NQR_line_MHz": 55.8}, "In1": {"Vzz_1e21_V_per_m2": 11.3, "asymmetry": 0.18, "isotope": "115In", "quadrupole_coupling_size_MHz": 210, "highest_NQR_line_MHz": 34.9}, "In2": {"Vzz_1e21_V_per_m2": 7.6, "asymmetry": 0.0, "isotope": "115In", "quadrupole_coupling_size_MHz": 142, "highest_NQR_line_MHz": 23.6}, "In3": {"Vzz_1e21_V_per_m2": 20.6, "asymmetry": 0.51, "isotope": "115In", "quadrupole_coupling_size_MHz": 384, "highest_NQR_line_MHz": 62.6}}}, "structure": {"cell": {"a": 4.553, "c": 11.797}, "sites": [["Sc", "2g", 0, 0, 0.311], ["Ir", "1a", 0, 0, 0], ["In", "2e", 0, 0.5, 0.5], ["In", "2h", 0.5, 0.5, 0.31], ["In", "4i", 0, 0.5, 0.1279]], "relaxed_in": "r²SCAN", "starting_structure": "a calculated one from the Alexandria database"}, "ground_state": {"method": "r²SCAN", "program": "dft", "energy_above_hull_meV_per_atom": 0, "magnetic_order": "none"}, "notes_on_the_results": {"notes": ["In 10²¹ V/m², Vzz comes out as −0.17 (asymmetry 0.00) at Sc. That isn't given as a value, since it changes much with the k-points.", "At Ir, a coarser mesh of k-points changes the gradient by 9%.", "By Löwdin's projections in the DFT code, Ir's d orbitals hold 8.26 electrons, and dxy + dx²−y² − (dxz + dyz)/2 − dz² is +0.01, with z along the axis of Vzz. These counts move charge from anions to cations, so they compare only between sites with like neighbours, and to about 0.03 electron. A positive imbalance makes Vzz more positive, but uneven p orbitals, which aren't counted, often outweigh it.", "The gradient at Ir is less sure than the known error says.", "At In1, In2 and In3, a coarser mesh of k-points may change the gradient by up to a quarter, or by 0.04 × 10²¹ V/m² where it is small."]}, "run_times": {"this_property": ["r²SCAN single point with electric field gradients (11 atoms, 768 k-points): 33 s on 4 vCPUs (Intel Xeon).", "r²SCAN single point with electric field gradients on a coarser k-mesh as a check (11 atoms, 384 k-points): 37 s on 4 vCPUs (Intel Xeon).", "r²SCAN single point (11 atoms, 384 k-points): 30 s on 4 vCPUs (AMD EPYC).", "Together these used 6.7 vCPU-minutes."]}}